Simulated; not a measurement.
{"formula": "Au2GeS3", "space_group": "Cmc2_1", "property": "vacancy", "of": {"defect": "Ge vacancy", "charge": 0}, "method": {"name": "r²SCAN+rVV10 supercell, relaxed in a fixed cell", "program": "dft", "known_error": "In 25 pure metals the vacancy's energy was 0.3 eV from the measured one on average and up to 1.1 eV off, and five vacancies other than O's in compounds with a gap were 0.2 to 1.1 eV too low; no alloy or metallic compound was checked, and of magnetic compounds only two oxides, whose O vacancies were 0.3 and 0.9 eV too high."}, "notes": ["It is in a supercell of 72 atoms that repeats every 11.5 Å.", "In the compound the chemical potential of Ge is at most its element's, and wherever it is lower, the vacancy costs less by as much.", "This functional tends to spread holes that may really be localised, with a distortion and a deep level, and no starting structure was made to localise a single one.", "Only the neutral defect was calculated, though in a crystal with a gap a charged one may cost less.", "The values leave out spin–orbit coupling."], "caution": "Some of these results are doubtful; see the notes after them.", "structure": {"cell": {"a": 11.521, "b": 7.906, "c": 6.072}, "sites": [["Au", "8b", 0.138, 0.0065, 0], ["Ge", "4a", 0, 0.3608, 0.334], ["S", "4a", 0, 0.376, 0.707], ["S", "8b", 0.1629, 0.2192, 0.2584]], "relaxed_in": "r²SCAN+rVV10", "starting_structure": "a calculated one from the Alexandria database"}, "values": {"formation_energy_with_its_atom_put_in_its_element_eV": 2.99, "the_same_with_no_atom_moved_eV": 4.61, "element_as": "Ge (space group Fd-3m)", "change_of_net_moment_muB": 0.0}, "ground_state": {"method": "r²SCAN+rVV10", "program": "dft", "energy_above_hull_meV_per_atom": 49, "magnetic_order": "none"}, "notes_on_the_results": {"notes": ["In the unrelaxed cell, electrons or holes crowd the bands, for which our own rough estimate has taken 0.73 eV off. Without such corrections, relaxing gains 2.01 eV.", "Relaxing moves the nearest atoms: 4 S by between 0.59 Å inwards and 0.12 Å outwards. The distances that shorten by 0.4 Å or more, to under 3.6 Å, are 1 S–S from 3.75 to 2.18 Å and 4 Au–S from 4.16 to 3.43 Å.", "The crystal's gap in r²SCAN+rVV10 is 1.04 eV, and the vacancy leaves 2.0 holes in the valence band or near it. Electrons or holes crowd the band of so small a cell, and an estimate of that, 0.35 eV, has been taken off the energy. Even so, the vacancy's energy can lie 0.5 eV from a lone one's.", "A learned potential (PET-OMat) gave DFT its first guess. It also pushed the atoms around this vacancy to look for other minima, and the lowest that it reached in that way led DFT to a higher form. From the undistorted crystal, DFT reached the same energy. Four further starting structures for DFT had a new bond between two of the vacancy's anions. Those gave no clearly lower form. Also relaxed: the same site from a pushed guess, 0.19 eV higher, but 0.16 eV lower without our estimates for crowded bands (its largest move is Ge's 1.47 Å and its shortest new contact is S–S at 2.13 Å); the same site from a starting structure with bonded anions, 0.33 eV higher (its largest move is S's 1.49 Å and its shortest new contact is S–S at 2.15 Å); the same site from a starting structure with bonded anions, 0.44 eV higher (its largest move is Au's 1.79 Å and its shortest new contact is S–S at 2.11 Å).", "The remaining notes are on the crystal's structure and ground state.", "Learned potentials relaxed some other structures of this formula and put them higher, and DFT didn't calculate them, so one may still be lower.", "At its size, the gap in r²SCAN+rVV10 is typically 20 to 40% too narrow, by our tests, and can be under half the real one."]}, "run_times": {"this_property": ["The learned potential PET-OMat, relaxations of a supercell with a vacancy (71 atoms, 1 defect position): 64 s on 16 vCPUs (AMD EPYC).", "r²SCAN+rVV10 relaxation in a fixed cell, 8 runs (6 k-points): from 43 s (72 atoms, 5 steps) to 1.7 min (71 atoms, 15 steps) on 16 vCPUs (AMD EPYC), summing to 9.6 min.", "r²SCAN+rVV10 single point, 18 runs (71 atoms): from 44 s to 2.6 min (both of those: 6 k-points, spin-polarised) on 16 vCPUs, summing to 21 min.", "r²SCAN+rVV10 single point, 2 runs (12 atoms): 11 s (36 k-points) and 29 s (162 k-points) on 4 vCPUs (Intel Xeon).", "Together these used 8.4 vCPU-hours.", "Its runs, timed or not, include those on the perfect crystal, but not any shared ones behind its element's energy."]}}